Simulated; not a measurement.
{"series": "Ions by the loss of OH from Zr(OH)2X2, in the gas", "what_changes": "the ligand X", "about": "These values are gathered from the members' own records, and the series may have further members that aren't given here. A pair of members is compared in the methods that have both. The methods disagree on it if two put it in opposite orders, each by more than any stated margin, and it's otherwise too close to tell if one is within that margin. Signs are counted likewise. A percentage is null where the mean size is within the margin. Agreement between methods doesn't show that they're right.", "quantities": [{"quantity": "the threshold at 0 K of dissociative attachment, with the electron on what is lost, in eV", "methods_and_checks": ["A threshold is the least energy that an electron has to bring for the parts at rest, with no barrier or resonance calculated, and a negative one means that the step gives out energy. Single points in PySCF, in a triple-zeta basis with diffuse functions (quadruple zeta for CCSD(T)), on ωB97X-D3(BJ) structures, with a shared spin–orbit shift and, unless the value is vertical, zero-point energy. A member may never have been made. Each ion has the lowest form that any start reached. Other isomers weren't searched for, and may lie lower. Thresholds of attachment aren't checked against measurements."], "members": [{"member": "e⁻ + ZrF2(OH)2 → ZrF2(OH) + OH⁻ (X = F)", "ωB97M-V": 3.78, "PBE0-D3(BJ)": 3.76, "r²SCAN-D4": 3.75, "B2GP-PLYP-D3(BJ)": 3.77, "CCSD(T)": 3.76}, {"member": "e⁻ + ZrCl2(OH)2 → ZrCl2(OH) + OH⁻ (X = Cl)", "ωB97M-V": 3.67, "PBE0-D3(BJ)": 3.67, "r²SCAN-D4": 3.67, "B2GP-PLYP-D3(BJ)": 3.68, "CCSD(T)": 3.66}, {"member": "e⁻ + Zr(NMe2)2(OH)2 → Zr(NMe2)2(OH) + OH⁻ (X = NMe2, dimethylamido)", "ωB97M-V": 3.74, "PBE0-D3(BJ)": 3.66, "r²SCAN-D4": 3.63, "B2GP-PLYP-D3(BJ)": 3.71}], "agreement": {"margin": 0.05, "all methods": {"on_each_member's_sign": {"agree": 3, "disagree": 0}, "on_each_pair's_order": {"agree": 1, "disagree": 0, "too_close_to_tell": 2}}, "PBE0-D3(BJ) against ωB97M-V": {"on_each_member's_sign": {"agree": 3, "disagree": 0}, "on_each_pair's_order": {"agree": 1, "disagree": 0, "too_close_to_tell": 2}, "mean_difference": -0.0333, "mean_absolute_difference_as_percent_of_the_mean_size": 0.9, "mean_absolute_difference_in_changes_between_members_as_percent_of_their_mean_size": 72.7}, "r²SCAN-D4 against ωB97M-V": {"on_each_member's_sign": {"agree": 3, "disagree": 0}, "on_each_pair's_order": {"agree": 1, "disagree": 0, "too_close_to_tell": 2}, "mean_difference": -0.0467, "mean_absolute_difference_as_percent_of_the_mean_size": 1.3, "mean_absolute_difference_in_changes_between_members_as_percent_of_their_mean_size": 100.0}, "B2GP-PLYP-D3(BJ) against ωB97M-V": {"on_each_member's_sign": {"agree": 3, "disagree": 0}, "on_each_pair's_order": {"agree": 1, "disagree": 0, "too_close_to_tell": 2}, "mean_difference": -0.01, "mean_absolute_difference_as_percent_of_the_mean_size": 0.4, "mean_absolute_difference_in_changes_between_members_as_percent_of_their_mean_size": 36.4}, "CCSD(T) against ωB97M-V": {"on_each_member's_sign": {"agree": 2, "disagree": 0}, "on_each_pair's_order": {"agree": 1, "disagree": 0}, "mean_difference": -0.015, "mean_absolute_difference_as_percent_of_the_mean_size": 0.4, "mean_absolute_difference_in_changes_between_members_as_percent_of_their_mean_size": 9.1}}}, {"quantity": "the threshold at 0 K of dissociative ionisation, in eV", "methods_and_checks": ["A threshold is the least energy that an electron has to bring for the parts at rest, with no barrier or resonance calculated, and a negative one means that the step gives out energy. Single points in PySCF, in a triple-zeta basis with diffuse functions (quadruple zeta for CCSD(T)), on ωB97X-D3(BJ) structures, with a shared spin–orbit shift and, unless the value is vertical, zero-point energy. A member may never have been made. Each ion has the lowest form that any start reached. Other isomers weren't searched for, and may lie lower. The check that follows covers only the members that are marked as within it. On 16 measured thresholds of dissociative ionisation (of halomethanes, three hydrides and three carbonyls), ωB97M-V is off by a mean of 0.25 eV (2.1%), which passes the limit of 3% that was set beforehand, as do its trends."], "members": [{"member": "e⁻ + ZrF2(OH)2 → ZrF2(OH)⁺ + OH + 2 e⁻ (X = F)", "ωB97M-V": 12.79, "PBE0-D3(BJ)": 12.66, "r²SCAN-D4": 12.65, "B2GP-PLYP-D3(BJ)": 12.86, "CCSD(T)": 12.9}, {"member": "e⁻ + ZrCl2(OH)2 → ZrCl2(OH)⁺ + OH + 2 e⁻ (X = Cl)", "ωB97M-V": 12.78, "PBE0-D3(BJ)": 12.6, "r²SCAN-D4": 12.61, "B2GP-PLYP-D3(BJ)": 12.8, "CCSD(T)": 12.86}, {"member": "e⁻ + Zr(NMe2)2(OH)2 → Zr(NMe2)2(OH)⁺ + OH + 2 e⁻ (X = NMe2, dimethylamido)", "ωB97M-V": 10.93, "PBE0-D3(BJ)": 10.72, "r²SCAN-D4": 10.73, "B2GP-PLYP-D3(BJ)": 10.88}], "agreement": {"margin": 0.05, "all methods": {"on_each_member's_sign": {"agree": 3, "disagree": 0}, "on_each_pair's_order": {"agree": 2, "disagree": 0, "too_close_to_tell": 1}}, "PBE0-D3(BJ) against ωB97M-V": {"on_each_member's_sign": {"agree": 3, "disagree": 0}, "on_each_pair's_order": {"agree": 2, "disagree": 0, "too_close_to_tell": 1}, "mean_difference": -0.173, "mean_absolute_difference_as_percent_of_the_mean_size": 1.4, "mean_absolute_difference_in_changes_between_members_as_percent_of_their_mean_size": 4.3}, "r²SCAN-D4 against ωB97M-V": {"on_each_member's_sign": {"agree": 3, "disagree": 0}, "on_each_pair's_order": {"agree": 2, "disagree": 0, "too_close_to_tell": 1}, "mean_difference": -0.17, "mean_absolute_difference_as_percent_of_the_mean_size": 1.4, "mean_absolute_difference_in_changes_between_members_as_percent_of_their_mean_size": 3.2}, "B2GP-PLYP-D3(BJ) against ωB97M-V": {"on_each_member's_sign": {"agree": 3, "disagree": 0}, "on_each_pair's_order": {"agree": 2, "disagree": 0, "too_close_to_tell": 1}, "mean_difference": 0.0133, "mean_absolute_difference_as_percent_of_the_mean_size": 0.4, "mean_absolute_difference_in_changes_between_members_as_percent_of_their_mean_size": 6.5}, "CCSD(T) against ωB97M-V": {"on_each_member's_sign": {"agree": 2, "disagree": 0}, "on_each_pair's_order": {"agree": 0, "disagree": 0, "too_close_to_tell": 1}, "mean_difference": 0.095, "mean_absolute_difference_as_percent_of_the_mean_size": 0.7, "mean_absolute_difference_in_changes_between_members_as_percent_of_their_mean_size": null}}}, {"quantity": "the threshold at 0 K of dissociative attachment, with the electron on what remains, in eV", "methods_and_checks": ["A threshold is the least energy that an electron has to bring for the parts at rest, with no barrier or resonance calculated, and a negative one means that the step gives out energy. Single points in PySCF, in a triple-zeta basis with diffuse functions (quadruple zeta for CCSD(T)), on ωB97X-D3(BJ) structures, with a shared spin–orbit shift and, unless the value is vertical, zero-point energy. A member may never have been made. Each ion has the lowest form that any start reached. Other isomers weren't searched for, and may lie lower. Thresholds of attachment aren't checked against measurements."], "members": [{"member": "e⁻ + ZrF2(OH)2 → ZrF2(OH)⁻ + OH (X = F)", "ωB97M-V": 4.76, "PBE0-D3(BJ)": 4.69, "r²SCAN-D4": 4.76, "B2GP-PLYP-D3(BJ)": 4.76, "CCSD(T)": 4.69}, {"member": "e⁻ + ZrCl2(OH)2 → ZrCl2(OH)⁻ + OH (X = Cl)", "ωB97M-V": 4.37, "PBE0-D3(BJ)": 4.38, "r²SCAN-D4": 4.47, "B2GP-PLYP-D3(BJ)": 4.44, "CCSD(T)": 4.35}, {"member": "e⁻ + Zr(NMe2)2(OH)2 → Zr(NMe2)2(OH)⁻ + OH (X = NMe2, dimethylamido)", "ωB97M-V": 5.3, "PBE0-D3(BJ)": 5.11, "r²SCAN-D4": 5.12, "B2GP-PLYP-D3(BJ)": 5.21}], "agreement": {"margin": 0.05, "all methods": {"on_each_member's_sign": {"agree": 3, "disagree": 0}, "on_each_pair's_order": {"agree": 3, "disagree": 0}}, "PBE0-D3(BJ) against ωB97M-V": {"on_each_member's_sign": {"agree": 3, "disagree": 0}, "on_each_pair's_order": {"agree": 3, "disagree": 0}, "mean_difference": -0.0833, "mean_absolute_difference_as_percent_of_the_mean_size": 1.9, "mean_absolute_difference_in_changes_between_members_as_percent_of_their_mean_size": 21.5}, "r²SCAN-D4 against ωB97M-V": {"on_each_member's_sign": {"agree": 3, "disagree": 0}, "on_each_pair's_order": {"agree": 3, "disagree": 0}, "mean_difference": -0.0267, "mean_absolute_difference_as_percent_of_the_mean_size": 1.9, "mean_absolute_difference_in_changes_between_members_as_percent_of_their_mean_size": 30.1}, "B2GP-PLYP-D3(BJ) against ωB97M-V": {"on_each_member's_sign": {"agree": 3, "disagree": 0}, "on_each_pair's_order": {"agree": 3, "disagree": 0}, "mean_difference": -0.00667, "mean_absolute_difference_as_percent_of_the_mean_size": 1.1, "mean_absolute_difference_in_changes_between_members_as_percent_of_their_mean_size": 17.2}, "CCSD(T) against ωB97M-V": {"on_each_member's_sign": {"agree": 2, "disagree": 0}, "on_each_pair's_order": {"agree": 1, "disagree": 0}, "mean_difference": -0.045, "mean_absolute_difference_as_percent_of_the_mean_size": 1.0, "mean_absolute_difference_in_changes_between_members_as_percent_of_their_mean_size": 12.8}}}]}